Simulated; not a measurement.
{"formula": "MoB2O6", "space_group": "Ibam", "property": "refractive index and optical absorption", "method": {"name": "r²SCAN by independent particles, moved to HSE06's gap, without excitons, local fields, phonons or spin–orbit coupling", "program": "dft", "known_error": "In our tests on 54 crystals with direct gaps over 1.2 eV, it missed the refractive index measured below the gap by 3% on average, while Abbe numbers were about a quarter too high, and absorption near the edge was often only half the measured."}, "notes": ["The onsets share the error of HSE06's gap. In our tests on 25 oxides of early transition metals to which it gave 2 to 4 eV, HSE06 missed the measured gap, mostly an edge of absorption, by 0.4 eV on average, and was usually too wide.", "Coordinates of k are in the reciprocal axes of the conventional cell.", "The remaining notes are on the crystal's structure and ground state.", "The gap in r²SCAN is typically 20 to 30% too narrow, by our tests."], "structure": {"cell": {"a": 4.384, "b": 10.228, "c": 8.941}, "sites": [["Mo", "4a", 0, 0, 0.25], ["B", "8j", 0.1539, 0.1872, 0], ["O", "8j", 0.1673, 0.7994, 0], ["O", "16k", 0.2355, 0.0983, 0.1349]], "relaxed_in": "r²SCAN", "starting_structure": "a calculated one from the Alexandria database"}, "values": {"refractive_index_at_long_wavelengths": 1.97, "electronic_permittivity": 3.89, "refractive_index_at_589_nm": 2.03, "refractive_index_at_589_nm_by_polarisation": {"along a": 1.92, "along b": 2.05, "along c": 2.11}, "birefringence_at_long_wavelengths": 0.161, "birefringence_at_589_nm": 0.192, "abbe_number": 22, "onset_of_direct_absorption_at_1_per_μm_eV": 3.97, "onset_above_band_gap_eV": 0.01, "onset_of_direct_absorption_at_10_per_μm_eV": 4.24, "direct_absorption_at_589_nm_per_μm": 0, "efficiency_of_an_ideal_solar_cell_0.5_μm_thick_by_direct_absorption_percent": 0.0}, "ground_state": {"method": "r²SCAN", "program": "dft", "energy_above_hull_meV_per_atom": 95, "magnetic_order": "none"}, "notes_on_the_results": {"notes": ["Every transition is moved up by 1.08 eV, which makes the least direct gap 3.97 eV, as in HSE06. That is also its band gap, to within 0.02 eV.", "The transition across r²SCAN's least direct gap, at the zone-boundary point k = (0, 1, 0), is weak: its Kane energy 2|p|²/m is 0.30 eV, as a mean over polarisations (0.00 along a, 0.00 along b and 0.91 along c). The first transition at that point whose mean Kane energy is 1 eV or more lies 2.89 eV higher.", "Some polarisation reaches 1 per μm at 3.97 eV, and at 4.27 eV all of them do, a spread of 0.30 eV. By axis, it is first reached at 4.27 eV along a, 4.23 eV along b and 3.97 eV along c.", "Up to 11 eV, the mean ε₂, smoothed by 0.1 eV, has 7 peaks, of which the lowest in energy and the most prominent are 2.9 at 4.5 eV, 3.0 at 6.0 eV, 4.8 at 7.1 eV and 5.0 at 7.7 eV."]}, "run_times": {"this_property": ["HSE06 single point with band energies (18 atoms, 81 k-points, bands at 6 k-points): 33 s on 16 vCPUs (Intel Xeon).", "r²SCAN single point with independent-particle optics (18 atoms, 80 k-points, 20-point k-mesh for the optics, 113 bands, k·p interpolation between the k-points): 61 s on 4 vCPUs (Intel Xeon).", "r²SCAN single point with independent-particle optics (18 atoms, 80 k-points, 1 k-point for the optics, 37 empty bands): 9 s on 4 vCPUs (AMD EPYC).", "Together these used 13 vCPU-minutes."]}}